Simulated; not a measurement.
{"formula": "Fr2LiEuBr6", "space_group": "Fm-3m", "property": "magnetic ground state among collinear orders", "method": {"name": "r²SCAN+rVV10", "program": "dft", "known_error": "On compounds whose moments are Eu's in our tests, it told rightly whether a magnet has a net moment or is an antiferromagnet in 40 of 65, gave a net moment to 25 of the 51 antiferromagnets, and gave moments to all 6 that have no magnetic order."}, "notes": ["The moments are spins alone, and a site's is that within a sphere whose radius is about 0.4 of its atom's shortest bond.", "The values with spin–orbit coupling rest on a further run, with no atom moved and the spins started along c. All the others leave it out.", "Nearly all the compounds of Fr from which the hull is built are copies of like elements' compounds, so a missing competing phase is likelier than usual.", "r²SCAN puts Eu's filled 4f levels too high, which narrows the gap of a compound of divalent Eu or closes it, and its volume can be 5% too small. It also binds trivalent Eu too weakly, by about 0.6 eV for each Eu atom beyond its usual error, in our test against measurement.", "Beside the open 4f shell of trivalent Ce, Eu or Yb, the gap in r²SCAN+rVV10 usually opens at the 4f levels, and was 4 to 8 times too narrow in our tests on five oxides."], "caution": "Some of these results are doubtful; see the notes after them.", "structure": {"cell": {"a": 11.102}, "sites": [["Fr", "8c", 0.25, 0.25, 0.25], ["Li", "4a", 0, 0, 0], ["Eu", "4b", 0.5, 0.5, 0.5], ["Br", "24e", 0.2445, 0, 0]], "relaxed_in": "r²SCAN+rVV10", "starting_structure": "a guess, made by putting other elements into another crystal's structure, with its cell estimated from like compounds, by learned potentials and a fit to DFT's volumes"}, "values": {"magnetic_order": "antiferromagnetic", "kind_of_order_is_decided_in_this_method": true, "net_moment_μB_per_formula_unit": 0.0, "site_moments_μB": {"Eu": [6.25, -6.25], "Br": [0.03, -0.03]}, "with_spin_orbit": {"sizes_of_spin_moments_μB": {"Eu": 6.23}}, "without_it_on_the_same_k_points": {"sizes_of_spin_moments_μB": {"Eu": 6.25}}, "list_of_orders": [{"order": "the ground state's order (spins opposed in all of the Eu–Eu pairs at 7.80 Å)", "energy_meV_per_magnetic_atom": -1.8}, {"order": "spins opposed in 1/3 of the Eu–Eu pairs at 7.80 Å", "energy_meV_per_magnetic_atom": -0.9}, {"order": "parallel spins", "energy_meV_per_magnetic_atom": 0}]}, "ground_state": {"method": "r²SCAN+rVV10", "program": "dft", "energy_above_hull_meV_per_atom": 0}, "notes_on_the_results": {"notes": ["By their coarse meshes of k-points, the list's energies can be several meV off.", "Its Eu has a moment of about 6 μB, which marks it as trivalent, or nearly so. The real trivalent ion has no moment in its ground state, since its orbital moment, which is left out here, cancels its spin. r²SCAN+rVV10 also puts its one empty majority-spin 4f level at or just above the Fermi level, which closes any real gap or makes it far too narrow.", "Spins are opposed in half of the Eu–Eu pairs at 7.85 Å and in all at 11.10 Å. The spins form alternating (111) layers, 6.4 Å apart. With its spins parallel, the net moment is 6.00 μB per formula unit, which counts the spin outside the spheres too. The spins lie 7.8 Å or more apart and hardly couple, so they would be paramagnetic at all but the lowest temperatures.", "This is the lowest state found from ten collinear starts. The list's distances and energies, per Eu, are from rougher runs with fewer k-points, on one structure close to the final one. With the two compared states relaxed and with the full k-points, this state lies 1.9 meV per Eu below parallel spins.", "The starting structure's symmetry leaves electrons in a partly filled degenerate level, so strains that split it were tried too, and led to this state. Parallel spins weren't found with the same distortion, so the small difference between the two may hold more than a coupling of the spins.", "A distortion to a lower symmetry strains the crystal by up to 1.2%, which is averaged out in the structure that is given."]}}